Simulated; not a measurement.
{"formula": "La2Au4Al3Si", "space_group": "P-4m2", "property": "Bader charges", "method": {"name": "r²SCAN, with Bader's analysis of the density", "program": "our DFT code", "known_error": "In our tests on over 100 crystals, our DFT code's and VASP's mean charges of an element differed by 0.01 e in the median, and by about 0.3 e at most, in perchlorates, where our DFT code's match a calculation with all the electrons."}, "notes": ["Sites are numbered by element in the order of the structure's list, and are given only where an element's atoms differ by 0.05 e or more.", "A Bader charge is not an oxidation state: in a salt it's usually smaller, and in an alloy it also counts how the atoms share the space.", "Our own script averages the atoms' charges, and gives any maximum of the density on a bond between two like atoms of a non-metal or metalloid to those atoms.", "Electrons between the atoms, as in an electride, count as an atom's unless the density has a maximum there.", "The values leave out spin–orbit coupling."], "values": {"mean_charges_e": {"La": 1.59, "Au": -2.08, "Al": 1.62, "Si": 0.27}, "charges_of_unlike_sites_e": {"Au1": -1.86, "Au2": -1.83, "Au3": -2.31, "Al1": 1.66, "Al2": 1.6}, "mean_basin_volumes_Å3": {"La": 22.1, "Au": 29.5, "Al": 8.8, "Si": 16.2}}, "structure": {"cell": {"a": 4.445, "c": 10.358}, "sites": [["La", "2g", 0, 0.5, 0.254], ["Au", "1a", 0, 0, 0], ["Au", "1b", 0.5, 0.5, 0], ["Au", "2g", 0, 0.5, 0.6233], ["Al", "1c", 0.5, 0.5, 0.5], ["Al", "2g", 0, 0.5, 0.8705], ["Si", "1d", 0, 0, 0.5]], "relaxed_in": "r²SCAN", "starting_structure": "a calculated one from the Alexandria database"}, "ground_state": {"method": "r²SCAN", "program": "our DFT code", "energy_above_hull_meV_per_atom": 40, "magnetic_order": "none"}, "run_times": {"this_property": ["Our DFT code, r²SCAN single point with Bader charges (10 atoms, 432 k-points): 42 s on 4 vCPUs (AMD EPYC)."]}}